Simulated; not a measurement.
{"formula": "GeSi64", "space_group": "P-43m", "property": "Raman spectrum", "method": {"name": "harmonic modes at Γ, from force constants by perturbation theory in r²SCAN", "program": "The DFT code, with our own scripts for the modes and their symmetries", "known_error": "In our tests on 8 metals, half of 23 measured Raman lines were met within 2.1%, but three were 13 to 15% off."}, "notes": ["Only a few kinds of bond are examined in naming a mode's motion, so it may also stretch others.", "The lines' areas aren't calculated.", "The k-points can move a metal's low modes far: in our tests a denser mesh raised one by half in one metal, and made a large imaginary one real in another."], "caution": "Some of these results are doubtful; see the notes after them.", "structure": {"cell": {"a": 10.92}, "sites": [["Ge", "1a", 0, 0, 0], ["Si", "4e", 0.1324, 0.1324, 0.1324], ["Si", "4e", 0.2563, 0.2563, 0.2563], ["Si", "4e", 0.6249, 0.6249, 0.6249], ["Si", "4e", 0.7496, 0.7496, 0.7496], ["Si", "6f", 0.2546, 0, 0], ["Si", "6g", 0.2504, 0.5, 0.5], ["Si", "12h", 0.2504, 0.5, 0], ["Si", "12i", 0.1264, 0.1264, 0.6239], ["Si", "12i", 0.3765, 0.3765, 0.1245]], "relaxed_in": "r²SCAN", "starting_structure": "a calculated one from the Open Quantum Materials Database"}, "values": {"lines_allowed_by_symmetry": 54, "strongest_line_cm-1": null, "strongest_line_percent_of_area": null, "strongest_line_efficiency_1e-9_per_cm_per_sr": null, "total_efficiency_1e-9_per_cm_per_sr": null, "lines": [{"frequency_cm-1": 60, "symmetry": "T2", "kinetic_energy_and_motion": "Ge 75%, Si 25%"}, {"frequency_cm-1": 117, "symmetry": "E", "kinetic_energy_and_motion": "Si 100%"}, {"frequency_cm-1": 117, "symmetry": "T2", "kinetic_energy_and_motion": "Si 100%"}, {"frequency_cm-1": 131, "symmetry": "T2", "kinetic_energy_and_motion": "Si 100%"}, {"frequency_cm-1": 135, "symmetry": "T2", "kinetic_energy_and_motion": "Si 99%"}, {"frequency_cm-1": 144, "symmetry": "E", "kinetic_energy_and_motion": "Si 100%"}, {"frequency_cm-1": 149, "symmetry": "T2", "kinetic_energy_and_motion": "Si 97%"}, {"frequency_cm-1": 169, "symmetry": "T2", "kinetic_energy_and_motion": "Si 94%"}, {"frequency_cm-1": 197, "symmetry": "A1", "kinetic_energy_and_motion": "Si 100%"}, {"frequency_cm-1": 198, "symmetry": "E", "kinetic_energy_and_motion": "Si 100%"}, {"frequency_cm-1": 198, "symmetry": "T2", "kinetic_energy_and_motion": "Si 100%"}, {"frequency_cm-1": 200, "symmetry": "T2", "kinetic_energy_and_motion": "Si 99%"}, {"frequency_cm-1": 204, "symmetry": "A1", "kinetic_energy_and_motion": "Si 100%"}, {"frequency_cm-1": 207, "symmetry": "E", "kinetic_energy_and_motion": "Si 100%"}, {"frequency_cm-1": 212, "symmetry": "T2", "kinetic_energy_and_motion": "Si 97%"}, {"frequency_cm-1": 228, "symmetry": "T2", "kinetic_energy_and_motion": "Si 99%"}, {"frequency_cm-1": 231, "symmetry": "E", "kinetic_energy_and_motion": "Si 100%"}, {"frequency_cm-1": 239, "symmetry": "A1", "kinetic_energy_and_motion": "Si 100%"}, {"frequency_cm-1": 271, "symmetry": "E", "kinetic_energy_and_motion": "Si 100%"}, {"frequency_cm-1": 275, "symmetry": "T2", "kinetic_energy_and_motion": "Si 98%"}, {"frequency_cm-1": 276, "symmetry": "A1", "kinetic_energy_and_motion": "Si 100%"}, {"frequency_cm-1": 283, "symmetry": "T2", "kinetic_energy_and_motion": "Si 99%"}, {"frequency_cm-1": 328, "symmetry": "E", "kinetic_energy_and_motion": "Si 100%"}, {"frequency_cm-1": 332, "symmetry": "T2", "kinetic_energy_and_motion": "Si 100%"}, {"frequency_cm-1": 351, "symmetry": "T2", "kinetic_energy_and_motion": "Si 99%"}, {"frequency_cm-1": 365, "symmetry": "A1", "kinetic_energy_and_motion": "Si 100%"}, {"frequency_cm-1": 365, "symmetry": "T2", "kinetic_energy_and_motion": "Si 100%"}, {"frequency_cm-1": 378, "symmetry": "T2", "kinetic_energy_and_motion": "Si 100%; stretches Si–Si"}, {"frequency_cm-1": 386, "symmetry": "E", "kinetic_energy_and_motion": "Si 100%"}, {"frequency_cm-1": 394, "symmetry": "T2", "kinetic_energy_and_motion": "Si 100%"}, {"frequency_cm-1": 399, "symmetry": "A1", "kinetic_energy_and_motion": "Si 100%"}, {"frequency_cm-1": 405, "symmetry": "A1", "kinetic_energy_and_motion": "Si 100%; stretches Si–Si"}, {"frequency_cm-1": 411, "symmetry": "T2", "kinetic_energy_and_motion": "Si 100%; stretches Si–Si"}, {"frequency_cm-1": 414, "symmetry": "E", "kinetic_energy_and_motion": "Si 100%; stretches Si–Si"}, {"frequency_cm-1": 417, "symmetry": "A1", "kinetic_energy_and_motion": "Si 100%; stretches Si–Si"}, {"frequency_cm-1": 421, "symmetry": "T2", "kinetic_energy_and_motion": "Si 100%; stretches Si–Si"}, {"frequency_cm-1": 439, "symmetry": "T2", "kinetic_energy_and_motion": "Si 100%; stretches Si–Si"}, {"frequency_cm-1": 444, "symmetry": "E", "kinetic_energy_and_motion": "Si 100%; stretches Si–Si"}, {"frequency_cm-1": 457, "symmetry": "T2", "kinetic_energy_and_motion": "Si 100%; stretches Si–Si"}, {"frequency_cm-1": 459, "symmetry": "A1", "kinetic_energy_and_motion": "Si 100%; stretches Si–Si"}, {"frequency_cm-1": 463, "symmetry": "T2", "kinetic_energy_and_motion": "Si 99%; stretches Si–Si"}, {"frequency_cm-1": 466, "symmetry": "E", "kinetic_energy_and_motion": "Si 100%; stretches Si–Si"}, {"frequency_cm-1": 472, "symmetry": "T2", "kinetic_energy_and_motion": "Si 100%; stretches Si–Si"}, {"frequency_cm-1": 474, "symmetry": "T2", "kinetic_energy_and_motion": "Si 99%; stretches Si–Si"}, {"frequency_cm-1": 477, "symmetry": "A1", "kinetic_energy_and_motion": "Si 100%; stretches Si–Si"}, {"frequency_cm-1": 481, "symmetry": "A1", "kinetic_energy_and_motion": "Si 100%; stretches Si–Si"}, {"frequency_cm-1": 482, "symmetry": "T2", "kinetic_energy_and_motion": "Si 100%; stretches Si–Si"}, {"frequency_cm-1": 482, "symmetry": "E", "kinetic_energy_and_motion": "Si 100%; stretches Si–Si"}, {"frequency_cm-1": 484, "symmetry": "T2", "kinetic_energy_and_motion": "Si 100%; stretches Si–Si"}, {"frequency_cm-1": 485, "symmetry": "T2", "kinetic_energy_and_motion": "Si 100%; stretches Si–Si"}, {"frequency_cm-1": 488, "symmetry": "E", "kinetic_energy_and_motion": "Si 100%; stretches Si–Si"}, {"frequency_cm-1": 489, "symmetry": "E", "kinetic_energy_and_motion": "Si 100%; stretches Si–Si"}, {"frequency_cm-1": 489, "symmetry": "T2", "kinetic_energy_and_motion": "Si 100%; stretches Si–Si"}, {"frequency_cm-1": 503, "symmetry": "T2", "kinetic_energy_and_motion": "Si 100%; stretches Si–Si"}], "optical_modes_by_where_symmetry_allows_them": {"Raman": "11A1 + 14E", "Raman and infrared": "29T2", "neither Raman nor infrared": "3A2 + 21T1"}}, "ground_state": {"method": "r²SCAN", "program": "dft", "energy_above_hull_meV_per_atom": 70, "magnetic_order": "none"}, "notes_on_the_results": {"notes": ["In r²SCAN the crystal has no gap, so any laser would be in resonance.", "A separate calculation of its harmonic spectrum, by frozen waves, found no imaginary mode at its own wavevectors.", "The remaining notes are on the crystal's structure and ground state.", "The ground state's Fermi level lies about 0.3 eV above a gap of about 0.8 eV, with 2 electrons between them for every 65 atoms."]}, "run_times": {"this_property": ["r²SCAN DFPT Γ-point phonons with their ground state (65 atoms, 5×5×5 k-mesh): 2.6 h on 32 vCPUs (Intel Xeon)."]}}